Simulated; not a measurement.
{"material": "In(101) on Re-ended ReB₂(0001) (rhenium diboride structure)", "family": "metal films on borides", "design": {"metal": "In(101)", "substrate": "ReB2(0001):Re"}, "interface": "In(101) on Re-ended ReB₂(0001) (rhenium diboride structure)", "metal_structure": "body-centred tetragonal", "model": "A clean film on a clean face, at 0 K. It is strained to a common cell with at least six of its atoms to a layer, and never to a smaller one or a multiple of that, even where the two lattices match, so it usually meets the face at many different sites. The work of adhesion is the work to part them, or twice the metal's surface energy if that is less. The contact angle follows from it by the Young–Dupré equation.", "method": "r²SCAN+rVV10 with PAW at 450 eV, in the DFT code. The learned potential PET-MAD searched for the face's reconstruction and the film's placing, and DFT relaxed the lowest that it found, with the ceramic's lower half held and the film's outer layers rigid. There is no dipole correction. Each material's crystal and surface energy, and an insulator's band edges, were calculated once beforehand, and aren't among this design's timed runs.", "check_against_measurements": {"summary": "The work of adhesion was compared with published wetting, mostly read at second hand (Samsonov 1973, Passerone 2006 and 2007, and others). Nearly all is of liquid drops, whose works were divided by 0.78, the median ratio of the liquids' measured tensions to the calculated surface energies. On 18 pairs, changes were 1.21 J/m² off, against 1.36 for predicting none. All 18 were calculated to wet fully, though 13 were measured at over 90°, perhaps on oxidised faces. Each value is then twice the metal's surface energy, whatever the substrate. With one disputed pair, Cu on TiB₂, the method is no better than predicting no change. The height is unchecked. Those pairs are all on TiB₂, ZrB₂ and HfB₂, so the other borides are unchecked, as are films of Sb, Bi and compounds.", "properties": {"work of adhesion": {"bar": "missed, with an error in a change of 1.21 J/m² where at most 0.45 was allowed, and 55% of signs right where 80% were needed", "least_change_taken_as_resolved": "1.3 J/m²"}}}, "warnings": ["This face's ending names its highest atoms, or an ionic crystal's highest cation, which needn't make up its whole outer plane."], "caution": "Some of these results are doubtful; see the notes after them.", "work_of_adhesion_J_per_m2": 1.03, "work_to_part_J_per_m2": 2.95, "work_to_part_before_sides_relax_J_per_m2": 3.11, "work_to_part_by_PET_MAD_J_per_m2": 2.98, "given_back_as_sides_relax_J_per_m2": {"film": 0.12, "ceramic": 0.03}, "contact_angle_degrees": 0, "metal_surface_energy_J_per_m2": 0.52, "ceramic_surface_energy_mean_of_both_faces_J_per_m2": 4.27, "first_layer_above_highest_ceramic_atom_angstrom": 2.39, "first_layer_to_nearest_ceramic_atom": {"In–Re": {"least_angstrom": 2.73, "mean_angstrom": 2.83, "film_atoms": 7, "film_atoms_near_the_least": 7, "near_means_within_angstrom": 0.35}, "In–B": {"least_angstrom": 3.8, "mean_angstrom": 4.02, "film_atoms": 7, "film_atoms_near_the_least": 6, "near_means_within_angstrom": 0.35}}, "in_the_top_angstrom_of_a_cell_of_the_bare_face": "1 Re", "area_angstrom2": 65.4, "film_principal_strains": [0.0176, -0.0331], "angle_as_laid_between_film_shortest_in_plane_bond_and_face_shortest_repeat_degrees": 19.1, "k_mesh": [4, 4, 1], "crystals": ["ReB₂ is indexed in P63/mmc, with a = 2.897 Å, c = 7.457 Å, as DFT relaxed it. It started from the Crystallography Open Database's entry 2310090, which PET-MAD relaxed first."], "structure_relaxed_by_PET_MAD": {"cell_angstrom": [[-4.346, -7.527, 0.0], [8.692, 0.0, 0.0], [0.0, 0.0, 34.503]], "elements": ["Re", "Re", "Re", "Re", "Re", "Re", "Re", "Re", "Re", "B", "B", "B", "B", "B", "B", "B", "B", "B", "B", "B", "B", "B", "B", "B", "B", "B", "B", "Re", "Re", "Re", "Re", "Re", "Re", "Re", "Re", "Re", "B", "B", "B", "B", "B", "B", "B", "B", "B", "B", "B", "B", "B", "B", "B", "B", "B", "B", "Re", "Re", "Re", "Re", "Re", "Re", "Re", "Re", "Re", "B", "B", "B", "B", "B", "B", "B", "B", "B", "B", "B", "B", "B", "B", "B", "B", "B", "B", "Re", "Re", "Re", "Re", "Re", "Re", "Re", "Re", "Re", "B", "B", "B", "B", "B", "B", "B", "B", "B", "B", "B", "B", "B", "B", "B", "B", "B", "B", "In", "In", "In", "In", "In", "In", "In", "In", "In", "In", "In", "In", "In", "In", "In", "In", "In", "In", "In", "In", "In", "In", "In", "In", "In", "In", "In", "In"], "positions_angstrom": [[7.229, -0.855, 18.289], [1.461, -0.828, 18.288], [4.346, -0.836, 18.263], [5.771, -3.346, 18.288], [-0.004, -3.352, 18.331], [2.888, -3.331, 18.289], [4.342, -5.861, 18.325], [-1.436, -5.862, 18.29], [1.452, -5.876, 18.288], [5.79, -1.681, 16.862], [0.001, -1.678, 16.88], [2.894, -1.672, 16.862], [4.334, -4.189, 16.871], [-1.454, -4.184, 16.879], [1.444, -4.188, 16.88], [2.899, -6.701, 16.87], [-2.899, -6.688, 16.87], [0.0, -6.693, 16.861], [7.244, -0.843, 16.144], [1.444, -0.838, 16.144], [4.344, -0.838, 16.131], [5.791, -3.351, 16.143], [-0.003, -3.349, 16.16], [2.89, -3.349, 16.144], [4.342, -5.858, 16.156], [-1.451, -5.854, 16.144], [1.448, -5.856, 16.143], [5.794, -1.676, 14.623], [-0.001, -1.677, 14.632], [2.895, -1.675, 14.623], [4.343, -4.186, 14.631], [-1.448, -4.182, 14.632], [1.445, -4.183, 14.632], [2.898, -6.694, 14.631], [-2.899, -6.691, 14.631], [-0.0, -6.691, 14.622], [7.242, -0.839, 13.112], [1.446, -0.838, 13.112], [4.344, -0.838, 13.109], [5.792, -3.348, 13.112], [-0.002, -3.347, 13.113], [2.895, -3.348, 13.112], [4.344, -5.856, 13.113], [-1.451, -5.856, 13.112], [1.448, -5.856, 13.112], [5.793, -1.674, 12.395], [-0.002, -1.674, 12.398], [2.895, -1.674, 12.395], [4.344, -4.183, 12.398], [-1.451, -4.183, 12.398], [1.446, -4.183, 12.398], [2.895, -6.692, 12.398], [-2.9, -6.692, 12.397], [-0.002, -6.691, 12.394], [7.243, -0.836, 10.878], [1.449, -0.836, 10.878], [4.346, -0.836, 10.878], [5.794, -3.346, 10.878], [0.0, -3.346, 10.878], [2.897, -3.346, 10.878], [4.346, -5.855, 10.878], [-1.449, -5.855, 10.878], [1.449, -5.855, 10.878], [5.795, -1.673, 9.368], [0.0, -1.673, 9.368], [2.898, -1.673, 9.368], [4.346, -4.182, 9.368], [-1.448, -4.182, 9.368], [1.449, -4.182, 9.368], [2.898, -6.691, 9.368], [-2.897, -6.691, 9.368], [0.0, -6.691, 9.368], [7.244, -0.837, 8.676], [1.449, -0.837, 8.676], [4.346, -0.837, 8.676], [5.795, -3.346, 8.676], [0.0, -3.346, 8.676], [2.898, -3.346, 8.676], [4.346, -5.855, 8.676], [-1.448, -5.855, 8.676], [1.449, -5.855, 8.676], [5.795, -1.673, 7.167], [0.001, -1.673, 7.167], [2.898, -1.673, 7.167], [4.347, -4.182, 7.167], [-1.448, -4.182, 7.167], [1.45, -4.182, 7.167], [2.898, -6.692, 7.167], [-2.896, -6.692, 7.167], [0.001, -6.692, 7.167], [5.795, -0.001, 5.5], [0.001, -0.001, 5.5], [2.898, -0.001, 5.5], [4.347, -2.51, 5.5], [-1.448, -2.51, 5.5], [1.45, -2.51, 5.5], [2.898, -5.019, 5.5], [-2.896, -5.019, 5.5], [0.001, -5.019, 5.5], [4.347, -0.837, 5.547], [7.244, -0.837, 5.547], [1.45, -0.837, 5.547], [2.898, -3.346, 5.547], [5.796, -3.346, 5.547], [0.001, -3.346, 5.547], [1.45, -5.856, 5.547], [4.347, -5.856, 5.547], [-1.448, -5.856, 5.547], [1.519, -2.399, 20.664], [0.042, -5.201, 20.664], [4.284, -4.068, 20.66], [7.074, -2.492, 20.665], [4.304, -0.91, 21.023], [2.772, -6.823, 20.665], [-2.752, -6.726, 20.662], [4.27, -0.806, 23.849], [3.632, -4.072, 23.545], [6.745, -2.989, 23.565], [9.867, -1.885, 23.564], [3.077, -7.32, 23.56], [6.173, -6.182, 23.554], [0.614, -5.113, 23.56], [1.921, -0.343, 26.304], [1.3, -3.569, 26.304], [4.405, -2.494, 26.304], [7.509, -1.418, 26.304], [0.68, -6.795, 26.304], [3.784, -5.72, 26.304], [6.888, -4.644, 26.304], [2.723, -2.17, 29.003], [2.102, -5.396, 29.003], [5.206, -4.321, 29.003], [8.311, -3.246, 29.003], [5.827, -1.095, 29.003], [4.586, -7.547, 29.003], [-1.002, -6.471, 29.003]]}, "structure_relaxed_by_DFT": {"cell_angstrom": [[-4.346, -7.527, 0.0], [8.692, 0.0, 0.0], [0.0, 0.0, 34.503]], "elements": ["Re", "Re", "Re", "Re", "Re", "Re", "Re", "Re", "Re", "B", "B", "B", "B", "B", "B", "B", "B", "B", "B", "B", "B", "B", "B", "B", "B", "B", "B", "Re", "Re", "Re", "Re", "Re", "Re", "Re", "Re", "Re", "B", "B", "B", "B", "B", "B", "B", "B", "B", "B", "B", "B", "B", "B", "B", "B", "B", "B", "Re", "Re", "Re", "Re", "Re", "Re", "Re", "Re", "Re", "B", "B", "B", "B", "B", "B", "B", "B", "B", "B", "B", "B", "B", "B", "B", "B", "B", "B", "Re", "Re", "Re", "Re", "Re", "Re", "Re", "Re", "Re", "B", "B", "B", "B", "B", "B", "B", "B", "B", "B", "B", "B", "B", "B", "B", "B", "B", "B", "In", "In", "In", "In", "In", "In", "In", "In", "In", "In", "In", "In", "In", "In", "In", "In", "In", "In", "In", "In", "In", "In", "In", "In", "In", "In", "In", "In"], "positions_angstrom": [[7.23, -0.851, 18.272], [1.463, -0.824, 18.274], [4.353, -0.832, 18.239], [5.775, -3.337, 18.272], [-0.007, -3.341, 18.305], [2.881, -3.315, 18.273], [4.338, -5.85, 18.304], [-1.428, -5.855, 18.273], [1.445, -5.865, 18.272], [5.792, -1.675, 16.838], [0.002, -1.669, 16.86], [2.896, -1.662, 16.84], [4.332, -4.18, 16.852], [-1.454, -4.177, 16.859], [1.443, -4.18, 16.86], [2.899, -6.693, 16.852], [-2.899, -6.679, 16.854], [0.002, -6.688, 16.838], [7.244, -0.836, 16.122], [1.445, -0.828, 16.124], [4.345, -0.833, 16.103], [5.788, -3.348, 16.122], [-0.003, -3.343, 16.134], [2.891, -3.343, 16.123], [4.342, -5.852, 16.134], [-1.451, -5.849, 16.123], [1.452, -5.852, 16.122], [5.796, -1.673, 14.598], [0.001, -1.673, 14.608], [2.894, -1.671, 14.599], [4.342, -4.181, 14.607], [-1.448, -4.177, 14.608], [1.444, -4.178, 14.608], [2.898, -6.69, 14.607], [-2.899, -6.686, 14.608], [-0.0, -6.685, 14.598], [7.244, -0.836, 13.1], [1.448, -0.834, 13.1], [4.346, -0.835, 13.097], [5.794, -3.345, 13.1], [-0.0, -3.344, 13.099], [2.896, -3.345, 13.1], [4.345, -5.853, 13.1], [-1.449, -5.852, 13.1], [1.449, -5.853, 13.1], [5.796, -1.672, 12.367], [0.001, -1.671, 12.372], [2.897, -1.672, 12.367], [4.346, -4.181, 12.373], [-1.448, -4.18, 12.372], [1.449, -4.181, 12.371], [2.899, -6.69, 12.372], [-2.897, -6.689, 12.373], [0.001, -6.689, 12.367], [7.243, -0.836, 10.878], [1.449, -0.836, 10.878], [4.346, -0.836, 10.878], [5.794, -3.346, 10.878], [0.0, -3.346, 10.878], [2.897, -3.346, 10.878], [4.346, -5.855, 10.878], [-1.449, -5.855, 10.878], [1.449, -5.855, 10.878], [5.795, -1.673, 9.368], [0.0, -1.673, 9.368], [2.898, -1.673, 9.368], [4.346, -4.182, 9.368], [-1.448, -4.182, 9.368], [1.449, -4.182, 9.368], [2.898, -6.691, 9.368], [-2.897, -6.691, 9.368], [0.0, -6.691, 9.368], [7.244, -0.837, 8.676], [1.449, -0.837, 8.676], [4.346, -0.837, 8.676], [5.795, -3.346, 8.676], [0.0, -3.346, 8.676], [2.898, -3.346, 8.676], [4.346, -5.855, 8.676], [-1.448, -5.855, 8.676], [1.449, -5.855, 8.676], [5.795, -1.673, 7.167], [0.001, -1.673, 7.167], [2.898, -1.673, 7.167], [4.347, -4.182, 7.167], [-1.448, -4.182, 7.167], [1.45, -4.182, 7.167], [2.898, -6.692, 7.167], [-2.896, -6.692, 7.167], [0.001, -6.692, 7.167], [5.795, -0.001, 5.5], [0.001, -0.001, 5.5], [2.898, -0.001, 5.5], [4.347, -2.51, 5.5], [-1.448, -2.51, 5.5], [1.45, -2.51, 5.5], [2.898, -5.019, 5.5], [-2.896, -5.019, 5.5], [0.001, -5.019, 5.5], [4.347, -0.837, 5.547], [7.244, -0.837, 5.547], [1.45, -0.837, 5.547], [2.898, -3.346, 5.547], [5.796, -3.346, 5.547], [0.001, -3.346, 5.547], [1.45, -5.856, 5.547], [4.347, -5.856, 5.547], [-1.448, -5.856, 5.547], [1.485, -2.401, 20.655], [0.04, -5.15, 20.655], [4.263, -4.036, 20.649], [7.046, -2.467, 20.655], [4.225, -0.84, 20.962], [2.751, -6.818, 20.649], [-2.789, -6.688, 20.649], [4.256, -0.81, 23.81], [3.62, -4.072, 23.562], [6.751, -2.984, 23.558], [9.859, -1.849, 23.558], [3.069, -7.31, 23.561], [6.156, -6.144, 23.558], [0.587, -5.114, 23.563], [1.952, -0.366, 26.295], [1.331, -3.592, 26.295], [4.435, -2.517, 26.295], [7.539, -1.441, 26.295], [0.71, -6.818, 26.295], [3.814, -5.743, 26.295], [6.918, -4.667, 26.295], [2.754, -2.193, 28.994], [2.133, -5.419, 28.994], [5.237, -4.344, 28.994], [8.341, -3.268, 28.994], [5.858, -1.118, 28.994], [4.616, -7.57, 28.994], [-0.972, -6.494, 28.994]]}, "work_of_adhesion_is_capped": "The calculated work to part is larger than the metal's own work of cohesion, so the work of adhesion is the latter. The work to part is the interface's, and a margin of under about 0.1 J/m² doesn't settle which would break first.", "notes_on_the_results": {"warnings": ["The first layer's atoms have moved sideways against one another by 0.5 Å in rms, so that layer has turned or rearranged under the rest of the film, and the results are for that structure. In PET-MAD this placing takes 2.98 J/m² to part, against a median of 2.98 for all 16.", "Relaxed from where they part, the two sides would give 3.05 J/m². The work to part is less, since a side lies lower when it's relaxed as it was first made."]}, "run_times": ["search of a film's placings with PET-MAD (136 atoms): 120 s on 16 vCPUs (AMD EPYC).", "r²SCAN+rVV10 relaxation of a slab, 5 runs (28 to 136 atoms): 57 to 396 s each on 16 vCPUs (AMD EPYC, Intel Xeon)."]}